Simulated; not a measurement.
{"material": "amorphous Si₇₁Ba₂₉ oxynitride with 45% N", "family": "silicate glasses and oxynitrides", "design": {"base": "Si", "second": "Ba", "second_percent": 29, "third": null, "third_percent": 0, "fourth": null, "fourth_percent": 0, "nitrogen": 45}, "nominal_atomic_percent": {"Ba": 12.1, "N": 26.22, "O": 32.04, "Si": 29.63}, "method": "One cell of this glass, which learned potentials quenched from the melt and DFT then relaxed. One cell's values scatter about the glass's. Springs kept the hot anions from pairing. So fast a quench leaves more disorder than a real glass has, and the composition may really crystallise or unmix. VASP then calculated the cells in r²SCAN+rVV10 at one k-point, without spin. A cell counts as relaxed if no force is over 0.15 eV/Å. A learned potential proposes how the ions follow a strain or a field, and directions in which it slides are pinned. That can leave one cell's modulus a fifth too high. The moduli are Voigt's averages, an upper bound. Neighbours are counted within 1.32 times the cation's usual distance to its three nearest anions, and their means are over the cations. The mean bond length averages each kind of bond's median. The formation energy is from the elements' crystals and molecules, whose runs had their own cutoff and k-meshes, with no correction. The electrons' responses are plain r²SCAN's. The spectrum is of independent electrons on a finer mesh, with the empty bands raised by HSE06's shift. Tauc's line is fitted where α is 30,000 to 200,000 per cm, and no gap is given where it ends well below the cells' lowest transitions. The index is at 633 nm, from ε∞ in a finite field, with that spectrum's dispersion.", "check_against_measurements": {"summary": "Against measurements on dense films and bulk glasses of oxides and oxynitrides, this method's mean error, and its root-mean-square error in a change, were: density 1% low and 5% (45 cases); Young's modulus 18% low and 21% (29 cases); index 1% high and 3% (34 cases); dielectric constant κ 3% low and 37% (76 cases); Tauc gap 13% low and 23% (31 cases, and 1 with no value). Over amorphous materials of all sorts, they were 1% high and 2% for 50 bond lengths, and 1% high and 13% for 53 coordination numbers. No formation energy or thermal conductivity was compared.", "properties": {"density": {"bar": "met", "least_change_taken_as_resolved": "12%"}, "Young's modulus": {"bar": "missed, with an error in a change of 21% (23% among films), against a bar of 11% and 64% for predicting no change", "least_change_taken_as_resolved": "26%"}, "refractive index": {"bar": "missed, with an error in a change of 4.1% among films, against a bar of 3.5% and 19% for predicting no change", "least_change_taken_as_resolved": "7%"}, "dielectric constant κ": {"bar": "missed, with an error in a change of 37% (45% among films), against a bar of 15% and 90% for predicting no change", "least_change_taken_as_resolved": "45%"}, "Tauc gap": {"bar": "missed, with an error in a change of 23%, against a bar of 9% and 39% for predicting no change", "least_change_taken_as_resolved": "26%"}, "mean bond length": {"bar": "missed, with an error in a change of 2.7% among films, against a bar of 2% and 22% for predicting no change", "least_change_taken_as_resolved": "4%"}, "mean coordination number": {"bar": "missed, with an error in a change of 13% (15% among films), against a bar of 10% and 69% for predicting no change", "least_change_taken_as_resolved": "17%"}}}, "atoms_in_the_cell": {"Ba": 12, "N": 26, "O": 31, "Si": 29}, "density_g_per_cm3": 3.786, "youngs_modulus_gpa": 79.068, "mean_coordination": 5.098, "mean_bond_length_angstrom": 2.232, "formation_energy_ev_per_atom": -2.165, "bulk_modulus_gpa": 65.487, "shear_modulus_gpa": 30.44, "failures": [], "structure_from_the_learned_potential": {"cubic_cell_side_angstrom": 11.35, "positions_angstrom": {"Ba": [[3.742, 1.284, 1.454], [0.132, 6.039, 9.808], [8.973, 4.706, 1.782], [0.63, 0.372, 6.899], [7.631, 9.203, 4.498], [5.356, 6.013, 3.572], [11.337, 1.607, 10.334], [7.185, 1.878, 3.505], [3.825, 2.975, 8.477], [0.916, 10.815, 3.161], [3.277, 8.083, 0.721], [0.112, 7.031, 5.369]], "N": [[3.449, 9.88, 8.413], [4.603, 5.181, 6.227], [2.951, 7.569, 6.531], [4.744, 10.134, 1.421], [2.808, 0.561, 5.077], [2.144, 10.474, 10.796], [9.788, 9.072, 1.923], [7.251, 6.432, 6.192], [9.774, 5.937, 7.521], [7.614, 6.975, 9.035], [3.089, 3.095, 3.711], [1.214, 8.386, 8.892], [0.621, 4.12, 2.993], [3.122, 9.222, 3.641], [6.262, 2.189, 0.24], [0.118, 3.655, 8.286], [6.789, 1.672, 8.775], [11.113, 4.183, 5.809], [6.464, 4.495, 8.205], [5.035, 0.418, 6.919], [2.348, 5.727, 4.656], [8.784, 8.593, 6.997], [5.345, 11.252, 3.879], [4.487, 9.635, 5.884], [4.347, 0.864, 10.022], [6.24, 9.322, 8.215]], "O": [[2.063, 3.407, 0.653], [6.928, 2.365, 6.426], [0.605, 1.933, 4.578], [8.881, 8.629, 10.851], [7.435, 9.847, 1.513], [10.187, 6.86, 0.933], [4.456, 4.225, 0.113], [8.582, 10.528, 9.024], [5.265, 6.65, 9.463], [1.679, 9.491, 6.202], [9.536, 3.138, 3.812], [9.323, 11.171, 0.234], [0.735, 1.529, 1.656], [6.906, 4.831, 10.864], [2.127, 2.785, 6.404], [5.988, 8.595, 10.905], [10.845, 3.6, 0.506], [6.629, 11.048, 10.774], [2.032, 0.932, 8.785], [2.424, 5.833, 10.923], [5.666, 8.444, 3.347], [0.637, 8.477, 0.223], [10.915, 10.218, 9.878], [2.071, 5.206, 7.306], [8.933, 3.26, 7.753], [7.701, 7.022, 1.642], [8.989, 0.107, 2.984], [3.044, 5.321, 2.109], [7.664, 11.112, 6.749], [0.672, 7.853, 2.848], [6.381, 4.149, 2.045]], "Si": [[0.652, 3.135, 1.538], [0.988, 9.416, 10.218], [8.919, 10.54, 1.711], [3.09, 5.898, 6.144], [7.898, 9.773, 7.737], [6.619, 5.643, 9.492], [2.296, 4.574, 3.462], [6.11, 9.96, 0.509], [2.316, 8.729, 7.708], [1.089, 3.94, 6.94], [5.993, 1.135, 10.306], [11.151, 8.062, 1.574], [3.058, 11.219, 9.568], [4.734, 9.768, 3.109], [6.078, 5.481, 6.796], [8.423, 6.965, 7.406], [9.367, 10.088, 10.338], [10.139, 4.32, 7.355], [3.09, 8.881, 5.299], [7.351, 3.062, 7.914], [6.011, 3.788, 0.513], [11.041, 3.33, 4.289], [2.337, 2.129, 4.828], [6.248, 8.035, 9.384], [4.38, 11.297, 5.281], [6.583, 0.935, 7.202], [4.844, 10.08, 7.479], [8.812, 7.911, 1.004], [2.981, 4.752, 0.562]]}}, "structure_relaxed_by_dft": {"cubic_cell_side_angstrom": 11.338, "positions_angstrom": {"Ba": [[3.701, 1.287, 1.427], [0.137, 6.038, 9.821], [8.942, 4.683, 1.786], [0.63, 0.396, 6.888], [7.574, 9.196, 4.502], [5.376, 5.986, 3.555], [11.296, 1.599, 10.313], [7.176, 1.89, 3.511], [3.851, 2.965, 8.463], [0.862, 10.847, 3.164], [3.188, 8.072, 0.895], [0.123, 7.014, 5.366]], "N": [[3.434, 9.874, 8.403], [4.608, 5.18, 6.235], [2.927, 7.574, 6.504], [4.72, 10.143, 1.416], [2.827, 0.567, 5.067], [2.132, 10.467, 10.799], [9.751, 9.023, 1.96], [7.275, 6.413, 6.177], [9.789, 5.934, 7.513], [7.609, 6.968, 9.022], [3.111, 3.098, 3.694], [1.19, 8.373, 8.874], [0.631, 4.123, 2.982], [3.101, 9.261, 3.624], [6.293, 2.167, 0.239], [0.145, 3.656, 8.281], [6.799, 1.67, 8.766], [11.121, 4.173, 5.8], [6.477, 4.492, 8.192], [5.029, 0.428, 6.92], [2.376, 5.734, 4.63], [8.787, 8.586, 6.981], [5.367, 11.234, 3.882], [4.475, 9.635, 5.876], [4.358, 0.842, 10.011], [6.231, 9.302, 8.203]], "O": [[2.041, 3.428, 0.62], [6.93, 2.37, 6.407], [0.631, 1.937, 4.56], [8.844, 8.614, 10.85], [7.407, 9.829, 1.531], [10.153, 6.829, 0.935], [4.447, 4.168, 0.092], [8.581, 10.522, 9.008], [5.251, 6.63, 9.437], [1.67, 9.509, 6.184], [9.537, 3.108, 3.808], [9.311, 11.142, 0.267], [0.729, 1.544, 1.631], [6.9, 4.819, 10.856], [2.158, 2.795, 6.387], [5.964, 8.569, 10.903], [10.805, 3.615, 0.493], [6.636, 11.011, 10.757], [2.038, 0.946, 8.78], [2.455, 5.87, 10.903], [5.615, 8.423, 3.332], [0.601, 8.458, 0.214], [10.894, 10.207, 9.879], [2.076, 5.219, 7.288], [8.945, 3.26, 7.738], [7.647, 6.995, 1.638], [8.984, 0.079, 3.028], [3.067, 5.312, 2.088], [7.652, 11.098, 6.735], [0.697, 7.821, 2.826], [6.36, 4.128, 2.043]], "Si": [[0.637, 3.158, 1.518], [0.983, 9.406, 10.205], [8.894, 10.506, 1.741], [3.097, 5.904, 6.129], [7.891, 9.759, 7.731], [6.616, 5.636, 9.481], [2.312, 4.573, 3.444], [6.089, 9.937, 0.509], [2.296, 8.729, 7.694], [1.109, 3.939, 6.928], [6.001, 1.115, 10.3], [11.122, 8.035, 1.574], [3.05, 11.205, 9.565], [4.721, 9.779, 3.098], [6.085, 5.482, 6.79], [8.439, 6.957, 7.406], [9.345, 10.072, 10.338], [10.156, 4.317, 7.349], [3.074, 8.894, 5.281], [7.362, 3.06, 7.903], [6.008, 3.764, 0.504], [11.045, 3.334, 4.278], [2.361, 2.132, 4.815], [6.234, 8.022, 9.382], [4.397, 11.299, 5.28], [6.579, 0.938, 7.196], [4.831, 10.072, 7.477], [8.773, 7.882, 1.008], [2.99, 4.754, 0.535]]}}, "run_times": ["melt and quench on the learned potential PET-MAD-S 1.6 (with VASP's single points, to correct its pressure), 6 runs (98 to 101 atoms): 7,018 to 7,620 s each on 4 vCPUs (AMD EPYC).", "r²SCAN+rVV10 relaxation in VASP, 6 runs (98 to 101 atoms): 374 to 2,406 s each on 16 vCPUs (AMD EPYC).", "r²SCAN response to a field in VASP, 4 runs (98 to 101 atoms): 1,757 to 2,106 s each on 16 vCPUs (AMD EPYC).", "r²SCAN+rVV10 force constants in VASP, 4 runs (98 to 101 atoms): 460 to 756 s each on 16 vCPUs (AMD EPYC).", "r²SCAN+rVV10 elastic constants in VASP, 6 runs (98 to 101 atoms): 737 to 1,365 s each on 16 vCPUs (AMD EPYC, Intel Xeon).", "HSE06 levels in VASP, 4 runs (98 to 101 atoms): 148 to 225 s each on 16 vCPUs (AMD EPYC, Intel Xeon).", "r²SCAN optical spectrum in VASP, 4 runs (98 to 101 atoms): 437 to 1,019 s each on 16 vCPUs (AMD EPYC, Intel Xeon)."]}